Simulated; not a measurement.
{"formula": "AlP", "space_group": "P6_3/mmc", "property": "Bader charges", "method": {"name": "r²SCAN, with Bader's analysis of the density", "program": "our DFT code", "known_error": "In our tests on over 100 crystals, our DFT code's and VASP's mean charges of an element differed by 0.01 e in the median, and by about 0.3 e at most, in perchlorates, where our DFT code's match a calculation with all the electrons."}, "notes": ["A Bader charge is not an oxidation state: in a salt it's usually smaller, and in an alloy it also counts how the atoms share the space.", "Our own script averages the atoms' charges, and gives any maximum of the density on a bond between two like atoms of a non-metal or metalloid to those atoms.", "Electrons between the atoms, as in an electride, count as an atom's unless the density has a maximum there."], "values": {"mean_charges_e": {"Al": 2.19, "P": -2.19}, "mean_basin_volumes_Å3": {"Al": 5.4, "P": 26.6}}, "structure": {"cell": {"a": 3.598, "c": 5.705}, "sites": [["Al", "2a", 0, 0, 0], ["P", "2c", "1/3", "2/3", 0.25]], "relaxed_in": "r²SCAN", "starting_structure": "a calculated one from the Materials Cloud three-dimensional crystals database, as copied in the data set Massive Atomic Diversity"}, "ground_state": {"method": "r²SCAN", "program": "our DFT code", "energy_above_hull_meV_per_atom": 309, "magnetic_order": "none"}, "notes_on_the_results": {"notes": ["The remaining notes are on the crystal's structure and ground state.", "The crystal lies 309 meV per atom above another structure of this formula, a measured one (COD 9008831) in space group F-43m."]}, "run_times": {"this_property": ["Our DFT code, r²SCAN single point with Bader charges (4 atoms, 4,332 k-points): 11 s on 4 vCPUs (AMD EPYC)."]}}